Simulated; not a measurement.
{"step": "SiI2* → SiI* + I*", "face": "Mo(111)", "about": "Part of a network of reactions for the thermal atomic layer deposition of Mo on itself. The slab was cut from the crystal at rev-vdW-DF2's lattice (a = 3.149 Å), and is 9.7 Å thick, with its lowest 50% of atoms held. In rev-vdW-DF2 its surface energy is 8% above that of the lowest face that was tried, (110). In rev-vdW-DF2's tests of this slab with Cl, CO and an adatom, a finer k-mesh than the energies' moved an energy of adsorption by up to 0.03 eV (1.5%), a wider cell (where the site was the same) by 0.010 eV (0.6%), and more held layers by 0.06 eV (3.7%), where the percentages are of those energies' mean size.", "method": "Plane-wave PAW DFT in our DFT code. rev-vdW-DF2 made the structures and vibrations, from starts that learned potentials proposed, and r²SCAN+rVV10, optB88-vdW and RPBE are single points on those structures. optB88-vdW is close kin to rev-vdW-DF2, so their agreement shows little, and RPBE has no dispersion, so it binds large fragments too weakly. A star marks what is adsorbed. Each fragment is alone in its cell on a clean face, where a film that grows is crowded and rough. Energies are electronic, with no zero-point energy unless they say so. The slab is Mo84, with its lowest 42 atoms held, in a cell of 1.20 nm² by 25 Å, with a dipole correction. Its k-mesh is 2×2 shifted for structures and 3×3 shifted for energies, which are extrapolated from a Gaussian smearing of 0.2 eV. Each energy had a search for lower electronic states. rev-vdW-DF2's also tested for a magnet, and the other methods have spin only where it found one. Wavenumbers are with the slab held still, so by the reduced mass the stretch of a bond to one of its atoms is too low, by up to about half where that atom is much the lighter. Reactants and products are each at their lowest found, and apart, from runs that aren't among those timed here. Free molecules and solids were relaxed in rev-vdW-DF2 too, in cells and meshes of their own, and each method has one cutoff for them and the slab. Atoms count as bonded within 1.22 times the sum of their covalent radii plus 0.1 Å, and hollows of different stacking aren't told apart.", "search": "The learned potential PET-MAD began 18 scans and 40 guesses with the bonds half made, and refined the lowest, which it also tried at 24 other places. Another learned potential climbed from 32 copies of the lowest tops. DFT tried 1 of the lowest paths, and a lower one may exist. Moves between sites and conformers are taken to be faster than the step. One calculator jumped between all these structures, which is the likely cause of any warning on its trajectory's energy.", "known_errors": ["Against 15 barriers of small molecules on Ru, Rh, Ir and NiAl, derived from measurements (three are those of functionals that match molecular beams, one of them RPBE), the mean absolute error was 0.41 eV (46% of the mean size) in rev-vdW-DF2, 0.50 (55%) in r²SCAN+rVV10, 0.35 (39%) in optB88-vdW and 0.16 (18%) in RPBE. On average rev-vdW-DF2 put the 7 from the gas 0.56 eV (77%) too low, the 5 splittings on the surface 0.29 eV (31%) too low and the 3 recombinations 0.28 eV (22%) too high. In rev-vdW-DF2, 29 differences between them of over 0.2 eV (0.87 on average) were 58% off, and 86% had the right sign. So rev-vdW-DF2 missed our pass mark (0.2 eV and 25%, with differences under 50% off and 85% right in sign). RPBE met it. Trends between faces are barely tested. No measured case had a halogen, a precursor or a large ligand, or was on Mo or a silicide.", "A random 162 steps were searched again on PET-MAD alone, about three times as hard and from another seed. In rev-vdW-DF2 its top was over 0.1 eV lower (about 14% of a typical barrier) in 24, and that much higher in 11. Only 10 of the lower ones were converged saddles that lead to the products, and those were at most 0.5 eV lower.", "As a test of the program alone, VASP made r²SCAN+rVV10 single points on the same structures for 1099 steps of smaller fragments without spin. Its barriers differed from our DFT code's by a mean 0.004 eV (0.6% of their mean size), and by at most 0.03."], "outcome": "On the lowest proposed path DFT couldn't converge this step's saddle, so the barrier is only an estimate, which may be too high or too low. The top is no stationary point: DFT relaxed it with its reacting coordinates held where PET-MAD's path was highest, and with springs on any other bond within the adsorbate that was about to part. ", "in_rev-vdW-DF2": {"apart": {"SiI2*": "I to 1 Mo (×2); Si to 3 Mo", "I*": "I to 3 Mo"}, "at_the_top": {"bonds_to_the_slab_Å": {"I1–Mo(s)": [2.8], "Si2–Mo(s)": [2.45, 2.56, 3.05], "I3–Mo(s)": [2.8]}, "own_bonds_Å": {"I1–Si2": 2.8, "Si2–I3": 2.72}, "bader_charge_e": -0.65, "bader_charges_e": {"I1": -0.41, "Si2": 0.14, "I3": -0.39}, "work_function_eV": {"clean": 4.27, "with_it": 4.43}, "d_band_centre_of_the_bonded_atoms_when_clean_eV": -0.12, "largest_move_of_a_slab_atom_Å": 0.15, "wavenumbers_cm-1": "2i 28 29 52 80 108 152 233 294", "structure_Å": "I1 0.00 0.00 2.83; Si2 -0.93 2.32 1.58; I3 0.59 4.24 2.78; Mo(s) 0.46 -0.52 0.12; Mo(s) -0.35 1.87 -0.75; Mo(s) 1.29 3.80 0.10; Mo(s) -3.02 2.39 0.10"}}, "notes": ["SiI* has no energy, as it relaxed to I* + Si*.", "Past the top further bonds part, to give 2 I* + Si*, so the path doesn't end at the equation's products, and any backward rate follows only from detailed balance.", "No barrier was sought between the gas and its adsorbed state."], "run_times": ["a search for a fragment's poses with the learned potential PET-MAD (87 atoms): 486 s on 16 vCPUs (AMD EPYC).", "a search for a step's saddles with the learned potential PET-MAD (87 atoms): 1,460 s on 16 vCPUs (Intel Xeon).", "rev-vdW-DF2 search for a saddle and its ends in our DFT code, with the learned potential PET-MAD choosing the steps (87 atoms): 3,858 s on 16 vCPUs (Intel Xeon).", "rev-vdW-DF2 relaxation of a slab in our DFT code (84 atoms): 71 s on 16 vCPUs (Intel Xeon).", "rev-vdW-DF2 single point on a slab in our DFT code, with a search for lower electronic states, 3 runs (84 to 87 atoms): 55 to 929 s each on 16 vCPUs (AMD EPYC, Intel Xeon).", "r²SCAN+rVV10 single point on a slab in our DFT code, with a search for lower electronic states, 2 runs (84 to 87 atoms): 183 to 534 s each on 16 vCPUs (AMD EPYC, Intel Xeon).", "optB88-vdW single point on a slab in our DFT code, with a search for lower electronic states, 2 runs (84 to 87 atoms): 63 to 81 s each on 16 vCPUs (AMD EPYC, Intel Xeon).", "RPBE single point on a slab in our DFT code, with a search for lower electronic states, 2 runs (84 to 87 atoms): 168 to 295 s each on 16 vCPUs (Intel Xeon).", "searches for saddles and their ends with a learned potential, and not DFT (87 atoms): 37 s on one shared H100.", "rev-vdW-DF2 force constants of an adsorbate by finite differences in our DFT code (87 atoms): 317 s on 16 vCPUs (AMD EPYC)."]}